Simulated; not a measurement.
{"formula": "CaEu4F10", "space_group": "Immm", "property": "magnetic ordering temperature, exchange couplings and magnons", "method": {"name": "r²SCAN+U (U = 5.4 eV on Eu) linear response, with a classical Monte Carlo", "program": "The DFT code and UppASD 6.0.2", "known_error": "It gave 0.5 to 2.9 times the measured one, and came within a quarter for none."}, "notes": ["These values belong to the calculated collinear order, which may well not be the real one, and another order would have others.", "The spins are turned slightly, with all the electrons free to relax, and the energy is mapped on E = −Σ J e·e over pairs of unit vectors, so a positive J favours parallel spins.", "The model leaves out anisotropy, which can hold a collinear order against a small gain.", "The Curie–Weiss temperature is much rougher than an ordering temperature, and can have the wrong sign where couplings compete.", "A coupling's neighbours are the number of such pairs that an atom of its first site has, on average.", "With the same couplings, quantum spins S would have mean-field and Curie–Weiss temperatures (S + 1)/S times as large as these classical ones.", "The model leaves out the spins' dipolar energy, which matters where they order at a few kelvin.", "With a U the couplings and magnons may still be too strong. Classical spins order too low, which can hide that in the temperature.", "An element's sites are numbered as they come in the structure.", "The remaining notes are on the crystal's structure and ground state.", "r²SCAN can make the volume of a compound of divalent Eu 5% too small.", "r²SCAN puts europium's filled 4f states too high, so the real gap may be much wider than r²SCAN's.", "r²SCAN can choose the wrong magnetic order, or give one to a crystal that really has none."], "caution": "Some of these results are doubtful; see the notes after them.", "structure": {"cell": {"a": 4.057, "b": 5.744, "c": 20.247}, "sites": [["Ca", "2a", 0, 0, 0], ["Eu", "4i", 0, 0, 0.1982], ["Eu", "4i", 0, 0, 0.403], ["F", "4h", 0, 0.2665, 0.5], ["F", "8l", 0, 0.2432, 0.0947], ["F", "8l", 0, 0.2476, 0.3009]], "relaxed_in": "r²SCAN", "starting_structure": "a calculated one, made by putting other elements into a structure from the Materials Project or the Crystallography Open Database and relaxing it with the learned potential PET-OMat"}, "values": {"curie_temperature_K": null, "mean_field_temperature_K": null, "curie_weiss_temperature_K": -0.067, "model_keeps_the_order": false, "magnon_bandwidth_meV": null, "mean_spins_with_what_they_induce_μB": {"Eu1": 7.0, "Eu2": 7.0}, "chief_couplings": [{"pair": "Eu2–Eu2", "distance_Å": 3.93, "neighbours": 1, "J_meV": 0.1}, {"pair": "Eu2–Eu2", "distance_Å": 4.06, "neighbours": 2, "J_meV": 0.0}, {"pair": "Eu2–Eu2", "distance_Å": 5.65, "neighbours": 2, "J_meV": -0.01}, {"pair": "Eu1–Eu1", "distance_Å": 4.06, "neighbours": 2, "J_meV": -0.01}, {"pair": "Eu1–Eu1", "distance_Å": 4.09, "neighbours": 4, "J_meV": -0.01}, {"pair": "Eu1–Eu2", "distance_Å": 4.07, "neighbours": 4, "J_meV": 0.0}, {"pair": "Eu1–Eu2", "distance_Å": 4.15, "neighbours": 1, "J_meV": 0.0}]}, "ground_state": {"method": "r²SCAN", "program": "dft", "energy_above_hull_meV_per_atom": 9, "magnetic_order": "ferromagnetic", "kind_of_order_is_decided_in_this_method": false}, "notes_on_the_results": {"notes": ["Europium's couplings are weak, so they can be sensitive to the PAW data, to the U, and to the orbitals on which that acts, which here are orthogonalised pseudo-atomic ones.", "In this calculation it is an insulator.", "All of one atom's couplings add up to: Eu1 −0.09, Eu2 +0.05 meV. The model fades them out between 7 and 14 Å, and each sum is of the faded ones, though the chief couplings are given whole. Couplings that aren't listed change these sums markedly.", "Cooled in UppASD, the model ends in a spiral or canted state, 0.06 meV per spin below this order. In that state the Eu2–Eu2 pairs at 5.65 Å that are parallel in this order have a mean cosine of −1.00, and the Eu1–Eu2 pairs at 5.80 Å that are parallel in this order have a mean cosine of −1.00.", "In a classical Monte Carlo (UppASD) the cooled state orders at 0.19 K, against 0.53 K in mean field. Since that state isn't the collinear order that was calculated, neither of its temperatures is given as a value. Couplings from small turns may not hold so far from the calculated order, so they suggest only that turning some spins would lower it. In one direction its order has next to no stiffness, since its layers or chains are hardly coupled or since couplings cancel, and a lone layer or chain of such spins never quite orders. So the Monte Carlo's figure is only an estimate: the temperature at which the order spreads across the finite sample that was simulated, or across one of its layers. Whether and where the real crystal orders would depend on its anisotropy and on quantum fluctuations, which are left out.", "The response is on a k-mesh of 100 points, with a smearing of 0.05 eV.", "The remaining notes are on the crystal's structure and ground state.", "The magnetic order is undecided, since the lowest states are too close to rank with confidence.", "The gap depends on the order: in r²SCAN and on the same k-points, another state, with opposed spins and no net moment, has a gap that is 0.14 eV wider."]}, "run_times": {"this_property": ["r²SCAN+U single point (15 atoms, 60 k-points, spin-polarised, light settings): 20 s on 4 vCPUs (Intel Xeon).", "r²SCAN+U single point with exchange couplings (15 atoms, 100 k-points, spin-polarised): 12 min on 8 vCPUs (Intel Xeon).", "UppASD, classical Heisenberg Monte Carlo temperature scan with the model's ground state (4 spins and 361 couplings per cell, supercells of some thousands of spins): 2.5 min on 2 vCPUs (AMD EPYC).", "Together these used 1.8 vCPU-hours."]}}